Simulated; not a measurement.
{"formula": "CeAg3Br8", "space_group": "R-3m", "property": "electric field gradients and quadrupole couplings", "method": {"name": "r²SCAN+rVV10", "program": "dft", "known_error": "In our tests on 74 crystals, none a known magnet or with a U, 83 quadrupole couplings lay typically 10% from the measured ones, but small ones can be far off, and in four salts with nearly degenerate d orbitals Fe's Mössbauer splittings were mostly 1.6 to 3 times too large."}, "notes": ["The gradients are for atoms at rest. Vzz is the tensor's principal value of largest size. A coupling is the size of eQVzz/h, for the isotope's tabulated quadrupole moment Q (Stone, IAEA, INDC(NDS)-0833, 2021). A site's number counts its element's sites in the structure's order.", "Spin–orbit coupling is left out, which can move the gradients at and beside Ce. In our tests it moved some heavy elements' by next to nothing, and Bi's in Bi₂Se₃ by over half.", "The gradients are those of the magnetic state, whose order, uneven filling of the orbitals or slight distortion can give a site a gradient or an asymmetry that the structure's symmetry forbids. Where it makes a site's atoms differ, the largest is given. An NQR line leaves out the hyperfine field of that order, which would split it.", "The remaining notes are on the crystal's structure and ground state.", "r²SCAN leaves the 4f electron of trivalent Ce at the Fermi level, which can make an insulator a metal. A partly filled 4f shell has several states in r²SCAN, and a calculation can end in one that is up to 0.1 eV per atom above the lowest.", "Without a U, r²SCAN+rVV10 can turn an insulating oxide or halide with moments into a metal.", "r²SCAN+rVV10 can give a metal moments that are too large, or that the real one lacks, and can choose the wrong order."], "caution": "Some of these results are doubtful; see the notes after them.", "structure": {"cell": {"a": 7.982, "c": 18.849}, "sites": [["Ag", "9d", 0.5, 0, 0.5], ["Ce", "3b", 0, 0, 0.5], ["Br", "6c", 0, 0, 0.24], ["Br", "18h", 0.1621, 0.8379, 0.5895]], "relaxed_in": "r²SCAN+rVV10", "starting_structure": "a calculated one from the Alexandria database"}, "values": {"sites": {"Ag": {"Vzz_1e21_V_per_m2": -1.74, "asymmetry": 0.22}, "Ce": {"Vzz_1e21_V_per_m2": null}, "Br1": {"Vzz_1e21_V_per_m2": -10.8, "asymmetry": 0.01, "Vzz_axis": "along c", "isotope": "79Br", "quadrupole_coupling_size_MHz": 80.8, "highest_NQR_line_MHz": 40.4}, "Br2": {"Vzz_1e21_V_per_m2": -1.82, "asymmetry": 0.5, "isotope": "79Br", "quadrupole_coupling_size_MHz": 13.6, "highest_NQR_line_MHz": 7.06}}}, "ground_state": {"method": "r²SCAN+rVV10", "program": "dft", "energy_above_hull_meV_per_atom": 22, "magnetic_order": "ferromagnetic", "kind_of_order_is_decided_in_this_method": false}, "notes_on_the_results": {"notes": ["In 10²¹ V/m², Vzz comes out as −4.58 (asymmetry 0.01) at Ce. That isn't given as a value, since the f shell may be partly filled, and this calculation can't be relied on for which of its orbitals are filled.", "By Löwdin's projections, Br1's p orbital along the axis of Vzz holds 1.86 electrons, and the two across it 1.78 each on average; Br2's p orbital along the axis of Vzz holds 1.77 electrons, and the two across it 1.78 each on average. These counts move charge from anions to cations, so they compare only between sites with like neighbours, and to about 0.03 electron. In our tests an imbalance of under 0.2 electron followed the gradient poorly.", "At Ag, a coarser mesh of k-points may change the gradient by up to a quarter, or by 0.04 × 10²¹ V/m² where it is small.", "The remaining notes are on the crystal's structure and ground state.", "The crystal's relaxation began in space group C2/m with 12 atoms in the primitive cell, and ended within 0.03 Å of the higher symmetry of space group R-3m.", "The ground state's Fermi level lies about 0.1 eV below a gap of about 0.4 eV, with 1 hole between them for every 12 atoms."]}, "run_times": {"this_property": ["r²SCAN+rVV10 single point with electric field gradients, 2 runs (12 atoms, spin-polarised): 96 s (294 k-points) and 5.5 min (8×8×8 k-mesh) on 16 vCPUs (Intel Xeon).", "r²SCAN+rVV10 single point (12 atoms, 294 k-points, spin-polarised): 3.3 min on 16 vCPUs (Intel Xeon).", "Together these used 2.8 vCPU-hours."]}}